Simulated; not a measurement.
{"formula": "Zn3Mn6O16", "space_group": "P2_1", "property": "effective masses", "method": {"name": "r²SCAN+U without spin–orbit coupling or phonons, as the bare bands' conductivity masses, averaged over each edge's carriers at 300 K", "program": "The DFT code and BoltzTraP2 26.3.1"}, "notes": ["A carrier's mass is the harmonic mean over directions.", "The distance to the next band is the least at one k-point, among the states within 0.1 eV of the edge.", "A density-of-states mass is that of one band with both spins which would hold as many carriers.", "The moments are held in their order, which a real crystal may have lost at 300 K. Another order, even of nearly the same energy, can halve or double a heavy mass.", "These masses can depend strongly on the U, and with the same U two codes differed by a quarter in one of our tests. Real carriers in such a crystal may hop as small polarons, which are left out.", "Coordinates of k are in the reciprocal axes of the conventional cell.", "The remaining notes are on the crystal's structure and ground state.", "In our tests on oxides, the gap in r²SCAN with a U missed measured ones by 0.5 eV on average, and was about as often too wide as too narrow.", "r²SCAN+U can choose the wrong magnetic order, or give one to a crystal that really has none."], "caution": "Some of these results are doubtful; see the notes after them.", "structure": {"cell": {"a": 8.176, "b": 8.146, "c": 8.16, "beta": 90.76}, "sites": [["Zn", "2a", 0.0069, 0, 0.2455], ["Zn", "2a", 0.2498, 0.2399, 0.0062], ["Zn", "2a", 0.2616, 0.7517, 0.507], ["Mn", "2a", 0.1238, 0.3701, 0.3759], ["Mn", "2a", 0.1293, 0.6179, 0.1272], ["Mn", "2a", 0.1256, 0.1209, 0.6289], ["Mn", "2a", 0.3734, 0.6189, 0.8802], ["Mn", "2a", 0.3759, 0.8651, 0.1239], ["Mn", "2a", 0.372, 0.3639, 0.6185], ["O", "2a", 0.0979, 0.1322, 0.8576], ["O", "2a", 0.1092, 0.8958, 0.6163], ["O", "2a", 0.1152, 0.6085, 0.3654], ["O", "2a", 0.1151, 0.1454, 0.3962], ["O", "2a", 0.1314, 0.3592, 0.6145], ["O", "2a", 0.1342, 0.3862, 0.1517], ["O", "2a", 0.1438, 0.6056, 0.9022], ["O", "2a", 0.153, 0.851, 0.1389], ["O", "2a", 0.3451, 0.1473, 0.6463], ["O", "2a", 0.3515, 0.3819, 0.4072], ["O", "2a", 0.3613, 0.6309, 0.1139], ["O", "2a", 0.3579, 0.5959, 0.6549], ["O", "2a", 0.3866, 0.38, 0.8663], ["O", "2a", 0.3889, 0.8393, 0.8988], ["O", "2a", 0.3959, 0.0923, 0.1159], ["O", "2a", 0.4052, 0.8579, 0.3575]], "relaxed_in": "r²SCAN+U (U = 1.7 eV on Mn)", "starting_structure": "a calculated one from the Materials Project"}, "values": {"electron_mass_mₑ": 19, "electron_masses_by_direction_mₑ": {"along b": 13, "at 6° from [101]": 22, "at 6° from [10−1]": 26}, "electron_density_of_states_mass_mₑ": 9.6, "effective_density_of_conduction_states_at_300_K_per_cm3": 7.5e+20, "conduction_bottom_at": "near k = (0.33, 0, 0.45)", "distance_to_the_next_conduction_band_of_its_spin_eV": 0.0, "distance_to_the_conduction_bottom_of_the_other_spin_eV": 2.44, "hole_mass_mₑ": 12, "hole_masses_by_direction_mₑ": {"along b": 8.1, "at 22° from [101]": 13, "at 22° from [10−1]": 24}, "hole_density_of_states_mass_mₑ": 6.7, "effective_density_of_valence_states_at_300_K_per_cm3": 4.4e+20, "valence_top_at": "near k = (0.33, 0, 0.45)", "distance_to_the_next_valence_band_of_its_spin_eV": 0.0, "distance_to_the_valence_top_of_the_other_spin_eV": 0.56}, "ground_state": {"method": "r²SCAN+U", "program": "dft", "energy_above_hull_meV_per_atom": 104, "magnetic_order": "ferromagnetic"}, "notes_on_the_results": {"notes": ["HSE06 puts the conduction bottom at zone-boundary point k = (0.5, 0, 0), so the electrons' masses may differ from these.", "HSE06 puts the valence top at zone-boundary point k = (0, 0.5, 0), so the holes' masses may differ from these.", "The gap of these bands, 0.22 eV, is well under HSE06's, 1.46, but HSE06 can overstate the gaps of such compounds, so either may be the nearer.", "The real crystal may be a metal, without these band edges."], "on_the_method": {"known_error": "We have no test on magnets or on bands as narrow as its electrons' and holes', whose masses depend strongly on the functional and the U, and whose real carriers often hop as small polarons."}}, "run_times": {"this_property": ["r²SCAN+U single point with band energies, 9 runs (50 atoms, 90 k-points, spin-polarised): from 1.9 min (bands at 33 k-points) to 12 min (bands at 160 k-points) on 16 vCPUs (Intel Xeon), summing to 62 min.", "BoltzTraP2, band interpolation and Boltzmann transport (50 atoms, 20 bands, 287 irreducible k-points): 4 s on 4 vCPUs (AMD EPYC).", "Together these used 17 vCPU-hours."]}}